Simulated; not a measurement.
{"formula": "NiSi3", "space_group": "P2_1/m", "property": "plasma frequency and Fermi velocity", "method": {"name": "r²SCAN", "program": "The DFT code and BoltzTraP2 26.3.1", "known_error": "In our tests on 28 metals, its plasma frequencies missed the measured ones by 13% in the median and were mostly too high, most of all in the magnets Fe and FeSn, at 1.7 and 2.6 times the measured."}, "notes": ["BoltzTraP2 interpolated the bands from 1314 irreducible k-points. The sums over the Fermi surface are at 300 K, without spin–orbit coupling. The plasma frequency is Drude's, unscreened. All electrons are taken to have one mean free path λ, which isn't calculated. Correlations that make electrons heavier are left out."], "values": {"plasma_frequency_eV": 4.64, "rms_fermi_velocity_1e5_m_per_s": 6.26, "resistivity_times_mean_free_path_1e-16_ohm_m2": 15.2, "lowest_plasma_frequency_eV": 4.06, "highest_plasma_frequency_eV": 5.06, "resistivity_times_mean_free_path_along_best_axis_1e-16_ohm_m2": 13.4, "resistivity_times_mean_free_path_along_worst_axis_1e-16_ohm_m2": 19.3}, "structure": {"cell": {"a": 3.809, "b": 3.772, "c": 7.785, "beta": 90.14}, "sites": [["Ni", "2e", 0.2475, 0.25, 0.1777], ["Si", "2e", 0.6822, 0.25, 0.6514], ["Si", "2e", 0.7508, 0.25, 0.0001], ["Si", "2e", 0.761, 0.25, 0.3486]], "relaxed_in": "r²SCAN", "starting_structure": "a calculated one from the Alexandria database"}, "ground_state": {"method": "r²SCAN", "program": "dft", "energy_above_hull_meV_per_atom": 127, "magnetic_order": "none"}, "notes_on_the_results": {"notes": ["The plasma frequency is 5.06 eV along b, 4.74 at 4° from [101] and 4.06 at 30° from a, with a root mean square of 4.64. On their own k-mesh, these sums have 0.29 states per eV and atom at the Fermi level.", "The resistivity times λ is 13.4 × 10⁻¹⁶ Ω m² along b, 14.1 at 3° from [101] and 19.3 at 23° from a, with a harmonic mean of 15.2."]}, "run_times": {"this_property": ["r²SCAN single point with band energies, 5 runs (8 atoms, 384 k-points): from 8 s (bands at 185 k-points) to 15 s (bands at 320 k-points) on 16 vCPUs (AMD EPYC), summing to 60 s.", "BoltzTraP2, band interpolation and Boltzmann transport, 3 runs (8 atoms, 5 bands): from 8 s (482 irreducible k-points) to 12 s (1,314 irreducible k-points) on 4 vCPUs (AMD EPYC), summing to 29 s.", "Together these used 18 vCPU-minutes."]}}